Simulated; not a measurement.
{"formula": "Ba3Al", "space_group": "Cmcm", "property": "relaxed structure and formation energy", "method": {"name": "r²SCAN", "program": "dft", "known_error": "On alloys and other crystals with few anions or none in our tests, it missed measured formation enthalpies by 0.05 eV per atom and volumes by 1.5% on average. Its competing phases and elements may have used any of our builds. Put on one zero, their energies agreed within 0.13 meV per atom in nine of ten, but about one magnetic run in fifty ended in another state."}, "notes": ["A learned potential took the relaxation's first steps, and DFT finished it. No distortion of lower symmetry was looked for, except any that an order of spins or orbitals brings, so the crystal may be unstable against one.", "The hull is built from a list of measured and predicted phases of these elements, in the same method. Most of those were relaxed by a learned potential and then loosely by DFT, which in a few left the potential's cell as it was.", "The states at the Fermi level are averaged over about 0.1 eV.", "A label such as Ba1 counts that element's sites, in the structure's order.", "The formation energy is relative to bcc Ba and fcc Al.", "Our list of phases has no other structure of this formula, so none was compared."], "caution": "Some of these results are doubtful; see the notes after them.", "values": {"formation_energy_eV_per_atom": -0.071, "energy_above_hull_meV_per_atom": 61, "cohesive_energy_eV_per_atom": 2.5, "band_gap_eV": 0.0, "states_at_fermi_level_per_eV_per_atom": 0.7, "unenhanced_sommerfeld_coefficient_mJ_per_K2_per_mol_of_atoms": 1.64, "density_g_per_cm3": 3.56, "volume_Å3_per_atom": 51.18, "magnetic_order": "antiferromagnetic", "kind_of_order_is_decided_in_this_method": true, "net_moment_μB_per_formula_unit": 0.0, "dimensions_of_bonding": 3, "is_polar": false, "nearest_neighbours_Å": {"Ba–Al": 3.55}, "neighbours": {"Ba1": "2 Al at 3.55 Å (81° apart) and 10 Ba (4 at 4.42, 2 at 4.60 and 4 at 4.61 Å)", "Ba2": "3 Al (2 at 3.55 and 1 at 3.88 Å) and 9 Ba at 4.07 to 4.61 Å", "Al": "8 Ba (6 at 3.55 and 2 at 3.88 Å)"}, "lowest_mixture_of_other_formulas": [{"formula": "Ba", "share_of_atoms": 0.55}, {"formula": "Ba4Al5", "space_group": "P6_3/mmc", "share_of_atoms": 0.45, "formation_energy_eV_per_atom": -0.292, "structure_is_from": "the Materials Project"}], "energy_above_that_mixture_meV_per_atom": 61}, "structure": {"cell": {"a": 4.601, "b": 15.868, "c": 11.216}, "sites": [["Ba", "4c", 0, 0.0704, 0.25], ["Ba", "8f", 0, 0.3535, 0.0686], ["Al", "4c", 0, 0.741, 0.25]], "relaxed_in": "r²SCAN", "before_relaxation": {"source": "a calculated one from the Alexandria database", "space_group": "Cmcm", "cell": {"a": 4.427, "b": 16.125, "c": 11.101}, "sites": [["Ba", "4c", 0, 0.0655, 0.25], ["Ba", "8f", 0, 0.3534, 0.0618], ["Al", "4c", 0, 0.7352, 0.25]]}}, "notes_on_the_results": {"notes": ["DFT often gives a metal weak moments that the real one lacks, so this one's may not be real.", "In its magnetic order, a distortion shifts atoms by up to 0.03 Å, which is averaged out in the structure that is given."]}, "run_times": {"relaxation_and_ground_state": ["The learned potential PET-MAD, first guess at the structure, which DFT may not use (8 atoms): 13 s on 4 vCPUs (AMD EPYC).", "r²SCAN single point, 4 runs (8 atoms): from 14 s (96 k-points, light settings) to 57 s (96 k-points, spin-polarised, light settings) on 4 vCPUs (AMD EPYC), summing to 2.0 min.", "r²SCAN single point, 8 runs (16 atoms, 48 k-points, spin-polarised, light settings): 13 to 31 s each on 16 vCPUs (AMD EPYC), summing to 2.7 min.", "r²SCAN relaxation, 5 runs (spin-polarised): from 24 s (8 atoms, 120 k-points, 7 steps) to 84 s (16 atoms, 48 k-points, 8 steps) on 16 vCPUs (AMD EPYC), summing to 3.9 min.", "r²SCAN single point with band energies (16 atoms, 120 k-points, bands at 122 k-points, spin-polarised): 84 s on 16 vCPUs (AMD EPYC).", "Together these used 2.3 vCPU-hours."]}}